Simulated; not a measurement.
{"formula": "Ca4BiI5", "space_group": "C2/m", "property": "spin–orbit splittings at the band edges", "method": {"name": "r²SCAN with spin–orbit coupling", "program": "dft", "known_error": "In our tests on 11 semiconductors with no atom heavier than tellurium, r²SCAN's split-off energies were typically 5% under the measured ones (in Carrier and Wei, arXiv:cond-mat/0403409), while its gaps are usually too narrow, and its spin splittings have had only one test against measurement (Sakano et al., arXiv:1205.3005)."}, "notes": ["The bands, and so the gap, were made self-consistent with spin–orbit coupling, with no atom moved.", "The crystal has an inversion, which with time reversal keeps every level twofold, so no band's spins are split.", "Coordinates of k are in the reciprocal axes of the conventional cell.", "The remaining notes are on the crystal's structure and ground state.", "Without spin–orbit coupling, the gap in r²SCAN+rVV10 of a compound of Pb, Bi or Po can be far wider than the real one, as it is in PbTe and Bi₂Te₃.", "With spin–orbit coupling a gap in r²SCAN+rVV10 is usually too narrow, so it needn't be nearer the real one than the gap without."], "structure": {"cell": {"a": 19.594, "b": 4.524, "c": 8.924, "beta": 104.22}, "sites": [["Ca", "4i", 0.163, 0, 0.0968], ["Ca", "4i", 0.4958, 0, 0.7586], ["Bi", "2a", 0, 0, 0], ["I", "2c", 0, 0, 0.5], ["I", "4i", 0.331, 0, 0.158], ["I", "4i", 0.3293, 0, 0.6577]], "relaxed_in": "r²SCAN+rVV10", "starting_structure": "a calculated one from the Alexandria database"}, "values": {"r²SCAN_gap_without_the_coupling_eV": 1.61, "r²SCAN_gap_with_the_coupling_eV": 1.34, "valence_top_at": "Γ", "conduction_bottom_at": "zone-boundary point k = (1, 0, 0)", "valence_spin_splitting_meV": 0, "valence_spin_splitting_coefficient_α_eV_Å": 0, "conduction_spin_splitting_meV": 0, "conduction_spin_splitting_coefficient_α_eV_Å": 0}, "ground_state": {"method": "r²SCAN+rVV10", "program": "dft", "energy_above_hull_meV_per_atom": 6, "magnetic_order": "none"}, "notes_on_the_results": {"notes": ["Without the coupling, the valence edge at Γ has three levels within 809 meV. With it, the second pair of levels there lies 594 meV lower than the first, and the third 1.80 eV lower. The closest fit to one threefold level has a split-off energy of 1.40 eV. That doesn't count as a value, since levels so far apart may be unrelated, and fit by chance.", "Without the coupling, the conduction edge isn't a threefold level that lies clear of the other bands, so it gets no split-off energy."]}, "run_times": {"this_property": ["r²SCAN single point, 2 runs (10 atoms): 10 s (24 k-points) and 13 s (120 k-points) on 4 vCPUs.", "r²SCAN single point with band energies (10 atoms, 24 k-points, bands at 74 k-points): 17 s on 16 vCPUs (Intel Xeon).", "r²SCAN single point with band energies (10 atoms, 24 k-points, bands at 44 k-points): 32 s on 4 vCPUs (Intel Xeon).", "r²SCAN+SOC single point with band energies (10 atoms, 24 k-points, with a search for the band edges over many further k-points): 17 s on 16 vCPUs (Intel Xeon).", "Together these used 13 vCPU-minutes."]}}